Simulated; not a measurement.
{"formula": "Ca2LaBi5", "space_group": "I4/mmm", "property": "electric field gradients and quadrupole couplings", "method": {"name": "r²SCAN+rVV10", "program": "dft", "known_error": "In our tests on 74 crystals, 83 quadrupole couplings of various elements lay typically 10% from the measured ones, and within 25% four times in five, though small ones can be far off."}, "notes": ["The gradients are for atoms at rest. Vzz is the tensor's principal value of largest size. A coupling is the size of eQVzz/h, for the isotope's tabulated quadrupole moment Q (Stone, IAEA, INDC(NDS)-0833, 2021, and for Bi arXiv:2503.19488). A site's number counts its element's sites in the structure's order. The gradients are calculated with harder PAW data than usual, which can change the gradients at elements other than Bi by about a tenth.", "Spin–orbit coupling is left out, which can move the gradients at and beside Bi. In our tests it moved some heavy elements' by next to nothing, and Bi's in Bi₂Se₃ by over half."], "caution": "Some of these results are doubtful; see the notes after them.", "structure": {"cell": {"a": 8.342, "c": 7.073}, "sites": [["Ca", "4c", 0, 0.5, 0], ["La", "2a", 0, 0, 0], ["Bi", "2b", 0, 0, 0.5], ["Bi", "8f", 0.25, 0.25, 0.25]], "relaxed_in": "r²SCAN+rVV10", "starting_structure": "a calculated one from the Alexandria database"}, "values": {"sites": {"Ca": {"Vzz_1e21_V_per_m2": 0.89, "asymmetry": 0.74, "isotope": "43Ca", "quadrupole_coupling_size_MHz": 0.877, "highest_NQR_line_MHz": 0.177}, "La": {"Vzz_1e21_V_per_m2": -1.51, "asymmetry": 0.0, "isotope": "139La", "quadrupole_coupling_size_MHz": 7.5, "highest_NQR_line_MHz": 1.61}, "Bi1": {"Vzz_1e21_V_per_m2": -42.5, "asymmetry": 0.0, "Vzz_axis": "along c (towards a neighbouring La)", "isotope": "209Bi", "quadrupole_coupling_size_MHz": 434, "highest_NQR_line_MHz": 72.3}, "Bi2": {"Vzz_1e21_V_per_m2": 86.2, "asymmetry": 0.21, "Vzz_axis": "at 24° to its shortest bond (to Bi)", "isotope": "209Bi", "quadrupole_coupling_size_MHz": 880, "highest_NQR_line_MHz": 146}}}, "ground_state": {"method": "r²SCAN+rVV10", "program": "dft", "energy_above_hull_meV_per_atom": 77, "magnetic_order": "none"}, "notes_on_the_results": {"notes": ["By Löwdin's projections, Bi1's p orbital along the axis of Vzz holds 1.12 electrons, and the two across it 1.00 each on average; Bi2's p orbital along the axis of Vzz holds 0.95 electrons, and the two across it 1.31 each on average. These counts move charge from anions to cations, so they compare only between sites with like neighbours, and to about 0.03 electron. In our tests such counts followed large changes of a gradient, but not always those of about 10%.", "At Ca and La, a coarser mesh of k-points may change the gradient by up to a quarter, or by 0.04 × 10²¹ V/m² where it is small."]}, "run_times": {"this_property": ["r²SCAN+rVV10 single point with electric field gradients, 2 runs (8 atoms, 800 eV cutoff): 37 s (768 k-points) and 54 s (12×12×12 k-mesh) on 16 vCPUs (AMD EPYC).", "r²SCAN+rVV10 single point (8 atoms, 7×7×7 k-mesh): 24 s on 4 vCPUs (AMD EPYC).", "Together these used 26 vCPU-minutes."]}}